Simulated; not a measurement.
{"formula": "SrPdAl4", "space_group": "Pmma", "property": "optical response and colour of a metal", "method": {"name": "r²SCAN", "program": "dft", "known_error": "In our tests on 21 metals, its reflectance near 633 nm missed the measured one by 4 percentage points in the median, but by 19 to 28 in copper, TiN and AuAl₂, and in an earlier test by 38 in VN."}, "notes": ["The spectrum is that of independent particles, without local fields or spin–orbit coupling. The free electrons' damping isn't calculated, but taken as 0.1 eV. The transitions between bands are smeared by 0.1 eV, and their lifetimes, which would smooth peaks and dips, are left out.", "A reflectance is a flat surface's at normal incidence, and the colour is that of its mirror reflection in daylight. They and ε are means over polarisations. The film is free-standing and has that mean ε, and the sunlight is AM1.5G. The sphere is far smaller than the wavelength, and a value for a range is a mean over photon energy.", "The lowest plasmon is taken as the first energy at which ε₁ rises through zero with an ε₂ under 2, or under 5 if that zero is sharp. The strongest peak of energy loss can lie far higher. Over 8 eV ε₁ often grazes zero, so the plasmon can be many eV wide, and another zero could have counted. Its energy hasn't been tested against measurement."], "structure": {"cell": {"a": 7.842, "b": 4.15, "c": 7.429}, "sites": [["Sr", "2e", 0.25, 0, 0.3987], ["Pd", "2e", 0.25, 0, 0.8181], ["Al", "2a", 0, 0, 0], ["Al", "2f", 0.25, 0.5, 0.0572], ["Al", "4j", 0.0622, 0.5, 0.7271]], "relaxed_in": "r²SCAN", "starting_structure": "a calculated one from the Alexandria database"}, "values": {"unscreened_plasma_energy_of_free_electrons_eV": 3.43, "least_unscreened_plasma_energy_over_polarisations_eV": 2.88, "polarisation_of_plasmon_and_onset": "along c", "lowest_plasmon_eV": 13.74, "interband_onset_eV": null, "reflectance_percent": {"450 nm": 62, "550 nm": 59, "633 nm": 60, "650 nm": 61}, "permittivity_at_633_nm": {"ε1": -1.5, "ε2": 29}, "interband_ε2": {"0.5 eV": 19, "0.75 eV": 20, "1 eV": 27, "1.25 eV": 32, "1.5 eV": 35, "2 eV": 28, "3 eV": 19, "5 eV": 4.8}, "plasmonic_quality_−ε1/ε2_at_633_nm": 0.05, "colour_CIELAB": {"L*": 82, "a*": 1, "b*": -3, "C*": 3}, "sunlight_absorbed_by_an_opaque_piece_percent": 41, "daylight_through_a_10_nm_film_percent": 15, "width_of_hyperbolic_range_eV": 0.0, "absorption_of_a_small_sphere_in_water_um2_per_um3": {"400 to 700 nm": 10, "700 to 1350 nm": 3.3}, "mean_interband_ε2_from_800_to_2500_nm": 27}, "ground_state": {"method": "r²SCAN", "program": "dft", "energy_above_hull_meV_per_atom": 45, "magnetic_order": "none"}, "notes_on_the_results": {"notes": ["The free electrons' plasma energy is 3.43 eV (2.9 along a, 3.4 along b and 3.9 along c). The plasmon is given for light polarised along c, where the crystal conducts best. That polarisation's ε₁ first rises through zero at 0.75 eV, but with an ε₂ of 23 that is too damped to count as a plasmon. The lowest zero that is sharp, or has little loss, is the plasmon at 13.74 eV.", "Up to 8 eV, the mean ε₂ of the transitions between bands has a local peak of 38 at 1.7 eV. For light polarised along c, the ε₂ of the transitions between bands is already over 1 at 0.3 eV, the lowest energy that is looked at, so no onset is given. A clear window, in which it stays under 1 just above the plasmon, is looked for only where the plasmon lies under 5 eV.", "At 633 nm, by axis, ε is −7.2 + 34i along a, 3.9 + 27i along b and −1.3 + 27i along c. Depending on the polarisation, it reflects 66% along a, 56% along b and 59% along c, a contrast of 9 points by the unrounded values.", "The absorption of a small sphere of it in water has no strong, clear peak between 0.5 and 5 eV, but rises to 109 μm² per μm³ by 5 eV. The sphere's plasmon needs ε₁ near −3.5 and a small ε₂.", "From 1.78 eV to 2.34 eV, ε₁ is negative for one polarisation and positive for another, and that is the widest of several such stretches. But to count as hyperbolic it has to be larger in size than ε₂ in both, and no such range is 0.05 eV wide. Within that stretch it comes nearest at 2.05 eV, where ε is −5.2 + 29i along a, 4.7 + 26i along b and −0.78 + 26i along c."]}, "run_times": {"this_property": ["r²SCAN single point with independent-particle optics (12 atoms, 270 k-points, 135-point k-mesh for the optics, 132 bands, k·p interpolation between the k-points): 99 s on 4 vCPUs (AMD EPYC)."]}}